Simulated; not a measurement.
{"material": "amorphous TiO₂", "defect": "Mg in place of Ti", "method": "These results are calculated by density functional theory, in the hybrid HSE06 unless a key names another functional. The film is modelled by 6 periodic cells, with no surface, which were chosen from 8 for a low energy and a wide gap. First the learned potential PET-MAD-S 1.6 quenched them from the melt at about 50 K/ps, with springs to keep hot anions from pairing. r²SCAN then aged each by keeping whichever of over 100 local disturbances lowered it, and r²SCAN+rVV10 relaxed it to zero stress. Plain r²SCAN then relaxed its atoms once more. Each site is a random Ti atom of a cell. The film only relaxes about the defect, and isn't melted or annealed with it, so an impurity that was there during growth may be bonded otherwise. Our plane-wave PAW DFT code relaxed each charge at fixed volume and spin, first in r²SCAN (500 eV) from distorted starts and from the neighbouring charges' structures, and then in HSE06 (450 eV) from the best of those, at Γ. Spin–orbit coupling and zero-point motion are left out. Charged cells have Kumagai and Oba's correction, and vertical levels that of Gake et al., both in our own code, with the film's dielectric constants from perturbation theory in r²SCAN, at Γ in one to three of its cells.", "known_error": "In our tests, mostly on vacancies, H and main-group guests in oxides and nitrides, a site's thermodynamic level in HSE06 moved by 0.05 eV in VASP at the same structures (root mean square), by 0.2 in a cell four times as large, and by 0.2 with 60% more starts, which moved a mean of six sites by 0.1. Most hardly moved, and a few by 1 eV or more. Those starts moved HSE06's vertical levels by 0.4 eV, and formation energies in both HSE06 and r²SCAN by 0.2, apart from two sites in Si₃N₄. Where we compared them, HSE06's gaps of such cells lay from about 1.5 eV under measured ones (SiO₂ and AlN) to about 1 over (Nb₂O₅), so whether a level near an edge is in a real film's gap isn't settled.", "check_against_measurements": "In HSE06, eleven vertical levels in amorphous oxides were 0.9 eV from measured absorption, photoemission and detrapping energies (root mean square), which misses our bar of 0.6, though an absorption also has the attraction that these leave out. The error in a change was 1.2 eV, against 2.1 for predicting none. HSE06's thermodynamic levels in two silicate glasses failed against redox potentials in melts: under 80% of pairs were in order, and changes were worse than predicting none. A melt compensates each charge and these cells don't, and the errors follow the defect's charge, by about 1 eV for each unit.", "definitions": "A level is the Fermi level at which two relaxed charges are equal in energy, whatever barrier lies between them. A vertical level keeps the atoms of its first charge, and has no attraction between electron and hole. Each method's edges are its own highest filled and lowest empty levels of the same cell with nothing added. They can be tail states, and they and the film's own traps can lie on the miscoordinated atoms that a fast quench leaves. U is the level at which a charge gains an electron less that at which it loses one. It is given only at sites where every carrier is on or beside the defect, and the spin on the Mg changes in both steps with no bond between anions made or broken, so its mean needn't be the difference of the mean levels. A carrier counts as spread if under about half of it lies in a sphere of 15 atoms' volume. So small a cell can't hold a shallow, hydrogen-like state. A state with no unpaired electron is spin-restricted. Each method has its own state of each charge, which is the lowest that it found, except that one with a spread carrier has to be 0.7 eV lower to count, and one with a carrier trapped elsewhere 0.5 eV. Charges that weren't tried can be lower, as the film itself can trap further carriers. A bond is any contact within 0.45 Å of the covalent radii's sum that no third atom bridges at over 80°. Formation energies have the Fermi level at the method's own valence edge, and exchange atoms with hcp Mg and ω-Ti. They leave out what the glass itself gained, where undoing the defect shows a gain. If the Mg held all the change, its formal valence would be the charge plus 4. An atom's spin or share is that in its Voronoi cell.", "charges_tried": ["0", "−1", "−2"], "site": "5 of 6", "place_angstrom": [0.01, 1.09, 6.36], "bonds_of_the_Ti_that_was_there_in_r2scan": "O at 1.75, O at 1.94, O at 1.96, O at 2.01, O at 2.04, O at 2.28, O at 2.71 Å", "the_host_cells_atoms_by_number_of_bonds_in_r2scan": {"O": {"2": 16, "3": 49, "4": 7}, "Ti": {"5": 12, "6": 21, "7": 3}}, "structure_before_relaxing_made_from_the_r2scan_host": {"lattice_angstrom": [[10.598, 0.088, -0.123], [0.089, 10.547, -0.091], [-0.128, -0.089, 11.126]], "positions_angstrom": {"O1": [3.13, 9.48, 5.54], "O2": [3.75, 8.34, 9.42], "O3": [0.63, 1.91, 8.08], "O4": [7.34, 2.26, 3.4], "O5": [7.53, 2.37, 9.15], "O6": [6.27, 10.16, 5.37], "O7": [8.81, 9.53, 0.02], "O8": [8.12, 7.13, 4.63], "O9": [8.92, 0.26, 5.01], "O10": [9.63, 1.46, 10.42], "O11": [5.44, 4.07, 9.72], "O12": [1.95, 5.38, 2.14], "O13": [6.67, 7.08, 6.96], "O14": [5.39, 8.2, 3.67], "O15": [3.64, 4.04, 0.66], "O16": [0.79, 0.66, 3.8], "O17": [9.02, 5.43, 6.49], "O18": [6.1, 1.52, 6.97], "O19": [10.34, 7.64, 5.94], "O20": [7.91, 5.31, 10.35], "O21": [2.17, 3.1, 3.22], "O22": [5.11, 6.12, 11.08], "O23": [2.23, 6.89, 5.01], "O24": [5.13, 3.42, 3.04], "O25": [3.52, 4.98, 4.67], "O26": [7.21, 5.79, 2.03], "O27": [8.35, 9.03, 6.47], "O28": [0.64, 10.0, 6.58], "O29": [6.01, 10.56, 2.42], "O30": [3.5, 0.93, 7.66], "O31": [9.66, 4.08, 8.82], "O32": [0.9, 4.98, 6.38], "O33": [2.56, 6.31, 10.87], "O34": [4.18, 6.16, 2.51], "O35": [1.37, 2.35, 0.89], "O36": [4.38, 1.67, 1.07], "O37": [5.25, 1.43, 9.38], "O38": [9.12, 7.21, 8.45], "O39": [0.69, 5.95, 9.11], "O40": [3.6, 5.98, 8.48], "O41": [7.16, 1.04, 0.64], "O42": [3.0, 0.09, 2.86], "O43": [9.89, 7.13, 0.0], "O44": [0.43, 8.78, 4.14], "O45": [6.05, 5.76, 4.3], "O46": [0.76, 10.27, 1.14], "O47": [2.78, 3.23, 9.5], "O48": [1.81, 7.35, 7.38], "O49": [5.58, 9.85, 10.35], "O50": [8.08, 4.43, 4.51], "O51": [7.53, 10.13, 8.44], "O52": [6.28, 7.63, 9.26], "O53": [3.29, 3.84, 7.0], "O54": [4.33, 6.8, 6.23], "O55": [10.52, 4.6, 0.42], "O56": [8.95, 1.49, 7.19], "O57": [2.75, 0.55, 10.2], "O58": [6.61, 8.27, 1.22], "O59": [4.0, 8.55, 0.94], "O60": [9.91, 2.73, 2.27], "O61": [2.97, 8.24, 3.13], "O62": [1.12, 8.0, 1.58], "O63": [0.93, 8.61, 9.83], "O64": [8.27, 8.79, 3.0], "O65": [1.73, 1.91, 5.9], "O66": [6.5, 4.29, 7.0], "O67": [9.08, 0.44, 2.24], "O68": [4.9, 9.3, 7.54], "O69": [9.97, 2.68, 5.0], "O70": [6.81, 3.5, 1.24], "O71": [4.1, 1.34, 4.84], "O72": [-0.13, 4.94, 3.57], "Ti73": [7.53, 0.26, 6.55], "Ti74": [-0.62, 4.42, 5.19], "Ti75": [2.81, 5.58, 6.51], "Ti76": [0.62, 4.04, 2.14], "Ti77": [2.39, 1.54, 4.17], "Ti78": [2.83, 2.16, 11.14], "Ti79": [10.36, 1.41, 0.96], "Ti80": [6.63, 4.93, 0.08], "Ti81": [4.56, 0.14, 6.1], "Ti82": [7.0, 7.32, 3.13], "Ti83": [5.91, 1.85, 1.92], "Ti84": [4.88, 7.5, 7.9], "Ti85": [9.0, 1.65, 3.63], "Ti86": [9.2, 8.66, 4.8], "Ti87": [9.77, 5.48, 10.18], "Ti88": [9.52, 2.36, 8.8], "Ti89": [4.16, 10.36, 9.14], "Ti90": [2.43, 2.4, 7.66], "Ti91": [1.58, 8.54, 5.8], "Ti92": [3.72, 4.79, 10.17], "Ti93": [6.8, 0.66, 9.95], "Ti94": [6.84, 4.29, 3.14], "Ti95": [7.78, 9.87, 1.47], "Ti96": [1.46, 9.57, 2.8], "Ti97": [2.67, 6.98, 1.54], "Ti98": [10.57, 8.75, 0.02], "Ti99": [10.46, 6.39, 7.28], "Ti100": [7.19, 5.58, 5.88], "Ti101": [4.5, 9.42, 2.48], "Ti102": [2.07, 7.3, 9.3], "Ti103": [7.72, 8.19, 8.07], "Ti104": [3.97, 6.92, 4.31], "Ti105": [6.11, 2.94, 8.19], "Ti106": [3.55, 4.41, 2.94], "Ti107": [5.35, 7.99, 10.91], "Mg108": [0.01, 1.09, 6.36]}}, "gap_in_hse06_ev": 4.22, "gap_in_r2scan_ev": 2.98, "levels": [{"charges": "0/−1", "above_valence_edge_in_hse06_ev": 2.74, "below_conduction_edge_in_hse06_ev": 1.48, "above_valence_edge_in_r2scan_ev": 1.72, "notes_on_hse06": ["Here the spin changes on the atoms beside the Mg, and hardly on the Mg itself."]}, {"charges": "−1/−2", "above_valence_edge_in_hse06_ev": 1.43, "below_conduction_edge_in_hse06_ev": 2.79, "above_valence_edge_in_r2scan_ev": 0.72, "notes_on_hse06": ["Here the spin changes on the atoms beside the Mg, and hardly on the Mg itself."]}, {"charges": "0/−2", "above_valence_edge_in_hse06_ev": 2.08, "below_conduction_edge_in_hse06_ev": 2.13, "above_valence_edge_in_r2scan_ev": 1.22}], "vertical_levels": [{"from_charge": "−1", "to_charge": "−2", "above_valence_edge_in_hse06_ev": 3.29, "below_conduction_edge_in_hse06_ev": 0.93}], "states_in_hse06": [{"charge": "0", "unpaired_electrons": 0, "carriers": "on or beside the defect", "lowest_of_the_charges_tried_at_fermi_levels": "below 2.08 eV", "formation_energy_in_r2scan_ev": 4.47, "bonds_of_the_added_Mg": "O at 2.00, O at 2.01, O at 2.03, O at 2.06, O at 2.19, O at 2.37 Å", "new_bonds_between_anions": ["O1–O28 at 1.45 Å"], "unpaired_electrons_tried_in_either_method": [0, 2], "starts": {"HSE06": 2, "r²SCAN": 24}, "largest_force_ev_per_angstrom": 0.028, "relaxed_positions_of_atoms_that_moved_over_0.15_angstrom": {"O1": [2.37, 9.82, 5.45], "O2": [3.67, 8.43, 9.31], "O3": [0.73, 1.99, 8.2], "O28": [1.31, 9.98, 6.43], "O44": [0.26, 8.72, 4.1], "O48": [1.7, 7.24, 7.36], "O65": [1.81, 2.06, 5.86], "O68": [4.79, 9.39, 7.38], "Ti73": [7.7, 0.29, 6.6], "Ti81": [4.89, 0.46, 6.22], "Ti91": [1.3, 8.22, 5.69], "Ti105": [6.18, 3.02, 8.3]}}, {"charge": "−1", "unpaired_electrons": 1, "carriers": "on or beside the defect", "formation_energy_in_r2scan_ev": 6.19, "correction_included_in_hse06_ev": 0.13, "bonds_of_the_added_Mg": "O at 1.99, O at 2.00, O at 2.01, O at 2.02, O at 2.17, O at 2.34 Å", "atoms_with_most_spin": [{"atom": "O28", "spin": 0.89, "from_the_added_atom_angstrom": 2.0, "bonds": "Ti at 1.93, Mg at 2.00 Å"}, {"atom": "O1", "spin": 0.12, "from_the_added_atom_angstrom": 3.7, "bonds": "Ti at 1.78, Ti at 2.18 Å"}], "unpaired_electrons_tried_in_either_method": [1], "starts": {"HSE06": 3, "r²SCAN": 12}, "largest_force_ev_per_angstrom": 0.022, "relaxed_positions_of_atoms_that_moved_over_0.15_angstrom": {"O1": [2.99, 9.57, 5.55], "O3": [0.66, 2.04, 8.18], "O28": [0.8, 9.92, 6.78]}}, {"charge": "−2", "unpaired_electrons": 0, "lowest_of_the_charges_tried_at_fermi_levels": "above 2.08 eV", "formation_energy_in_r2scan_ev": 6.91, "correction_included_in_hse06_ev": 0.34, "bonds_of_the_added_Mg": "O at 1.93, O at 1.98, O at 2.01, O at 2.04, O at 2.20, O at 2.43 Å", "unpaired_electrons_tried_in_either_method": [0, 2], "starts": {"HSE06": 2, "r²SCAN": 10}, "largest_force_ev_per_angstrom": 0.018, "relaxed_positions_of_atoms_that_moved_over_0.15_angstrom": {"O1": [3.21, 9.29, 5.42], "O3": [0.75, 2.03, 8.21], "O6": [6.22, 10.17, 5.54], "O18": [6.35, 1.73, 6.95], "O28": [0.83, 9.92, 6.66], "Ti81": [4.41, -0.05, 6.06]}}]}